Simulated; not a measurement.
{"material": "amorphous Si₇₃Ba₂₁Y₆ oxynitride with 60% N", "nominal_atomic_percent": {"Ba": 8.92, "N": 34.51, "O": 23.01, "Si": 31.01, "Y": 2.55}, "how_its_cells_were_made": "The learned potential PET-MAD-S 1.6 cooled 6 melts of about 100 atoms (starting temperature 3900 to 4300 K) at 85 to 94 K/ps, with its pressure corrected to DFT's, to 45% of their starting temperature, and then to 300 K in a few ps. VASP, in r²SCAN+rVV10 without spin, then relaxed each glass's atoms and volume at 0 K. Springs kept the hot anions from pairing. So fast a quench leaves more disorder than a real glass has, and the composition may really crystallise or unmix.", "cell": "Number 1 of 6. One cell's values scatter about the glass's.", "atoms_in_the_cell": {"Ba": 9, "N": 35, "O": 23, "Si": 31, "Y": 3}, "structure": {"method": "A learned potential's quench, last relaxed in r²SCAN+rVV10 by our DFT code.", "cubic_cell_side_angstrom": 11.256, "positions_angstrom": {"Ba": [[2.8, 10.89, 1.35], [5.69, 8.7, 3.5], [4.34, 5.96, 5.89], [9.78, 8.47, 2.42], [6.77, 1.09, 8.61], [6.54, 8.55, 7.7], [1.86, 6.17, 2.39], [9.92, 0.56, 10.98], [4.12, 7.2, 10.25]], "N": [[0.04, 4.65, 0.2], [3.32, 0.89, 5.68], [6.47, 4.28, 2.92], [11.04, 4.06, 3.0], [1.74, 1.8, 3.22], [2.94, 1.79, 8.22], [2.59, 3.22, 5.63], [8.59, 4.2, 1.1], [2.59, 7.69, 8.08], [3.79, 0.4, 10.17], [7.61, 3.6, 8.48], [3.81, 9.28, 5.32], [2.08, 10.47, 8.08], [7.56, 6.95, 1.71], [10.32, 1.37, 4.21], [4.79, 10.8, 7.56], [0.19, 1.14, 9.03], [6.08, 4.99, 0.36], [4.91, 3.0, 10.38], [9.71, 5.87, 9.16], [9.03, 8.26, 7.52], [10.62, 10.69, 6.92], [5.85, 0.36, 2.27], [1.16, 5.72, 9.52], [5.11, 2.95, 7.19], [2.03, 2.93, 10.23], [3.09, 5.15, 0.17], [6.83, 4.39, 5.77], [8.75, 4.82, 4.3], [10.91, 7.46, 0.06], [10.81, 6.67, 4.23], [7.41, 1.97, 3.95], [11.22, 9.45, 9.09], [0.15, 6.89, 7.05], [4.59, 2.37, 3.91]], "O": [[5.67, 11.2, 4.94], [6.83, 7.64, 10.28], [8.62, 10.53, 8.87], [2.14, 7.07, 5.01], [4.42, 3.31, 1.57], [8.68, 11.01, 5.03], [5.95, 5.6, 8.06], [2.57, 8.75, 2.96], [8.57, 0.04, 2.36], [9.27, 1.78, 6.71], [11.2, 4.31, 5.61], [10.66, 2.22, 1.57], [7.37, 0.76, 0.11], [0.82, 9.0, 5.06], [8.92, 5.78, 6.74], [7.47, 9.5, 1.01], [7.01, 7.12, 5.29], [2.19, 5.23, 7.1], [0.67, 3.32, 7.72], [3.9, 5.11, 3.52], [0.13, 10.03, 0.71], [1.96, 8.89, 10.44], [5.19, 8.29, 1.02]], "Si": [[0.51, 7.39, 5.41], [1.36, 4.01, 6.39], [8.73, 0.86, 3.78], [3.69, 2.29, 6.72], [1.79, 8.97, 8.75], [1.68, 4.54, 10.7], [2.9, 1.99, 4.4], [9.8, 6.82, 7.71], [1.35, 2.27, 8.82], [6.32, 4.05, 7.44], [9.69, 9.66, 8.06], [7.85, 5.77, 5.5], [7.26, 5.28, 1.62], [10.27, 3.9, 1.39], [10.44, 5.03, 4.26], [0.31, 8.9, 10.84], [3.6, 2.09, 9.94], [7.41, 3.69, 4.27], [10.91, 6.03, 10.38], [3.51, 0.05, 8.53], [1.52, 6.41, 8.01], [2.42, 8.72, 4.57], [0.13, 2.28, 3.14], [4.78, 3.87, 3.07], [7.18, 11.05, 1.41], [0.47, 11.01, 8.18], [4.52, 4.26, 0.19], [9.89, 0.57, 5.86], [5.82, 1.14, 3.8], [4.31, 10.78, 5.9], [6.75, 7.99, 0.63]], "Y": [[6.56, 2.62, 0.89], [7.48, 5.44, 9.8], [9.57, 3.69, 7.53]]}}, "density": {"method": "The volume that VASP's r²SCAN+rVV10 gave after the learned potential's quench.", "known_error": "It was 4% from the measured density (root mean square) in 45 oxide glasses and dense films.", "g_per_cm3": 3.76}, "thermal_conductivity": {"method": "Calculated by the harmonic theory of Allen and Feldman, in r²SCAN+rVV10 without spin, by our plane-wave PAW DFT code. That relaxed the cell's atoms again at its volume, to 0.003 eV/Å, and found its force constants by perturbation theory, at 500 eV and Γ. They were interpolated to 4×4×4 wavevectors, with the long-ranged forces of the Born charges. A mode's diffusivity sums its couplings to the others by the heat flux, and we gave that sum's delta function a Gaussian's standard deviation of 1.5 meV, which is four spacings of the lower half of the modes. The modes have Bose–Einstein statistics, and the structure is frozen at every temperature. Anharmonicity, the long free paths of sound waves, any electrons' heat and a film's interfaces are left out.", "known_error": "It usually reads low, and it failed its check on films. For about 55 bulk oxide glasses at room temperature, it gave a median 0.8 of the measured value, and 0.65 to 1.1 for eight in ten. About a quarter of those were measured as diffusivities, which we multiplied by our own heat capacities. For 19 oxide and nitride films the median was 0.8 too, but that range was 0.5 to 1.6, and it predicted the changes between one laboratory's films no better than assuming none. In–Zn and In–Ga–Zn oxides read 0.45 to 0.75, and no oxide of Hf or Zr could be checked. Other temperatures are nearly unchecked, and the cold values can be much lower still, as Si₃N₄'s was at 100 K.", "at_300_k_w_per_m_k": 0.707, "along_x_y_and_z_at_300_k_w_per_m_k": [0.717, 0.783, 0.62], "by_temperature_w_per_m_k": {"100 K": 0.313, "150 K": 0.455, "200 K": 0.563, "250 K": 0.645, "300 K": 0.707, "400 K": 0.791, "500 K": 0.844, "600 K": 0.877}}, "dielectric_response": {"method": "Perturbation theory in r²SCAN+rVV10 by our DFT code, on a shifted 2×2×2 mesh, with the ions' part from the harmonic modes at Γ. One soft mode can dominate that part in a cell.", "known_error": "These weren't themselves checked against measurements. In 356 oxide cells both constants were a median 2% above those of a method in VASP, whose static constant erred by about 25% against measured oxides. That one was 1.6 to 1.8 times too high for five of nine films with much La or Zr, and only 0.4 to 0.6 of the four highest measured constants, those of Nb₂O₅, SrTa₂O₆, LaLuO₃ and a bismuth borate.", "electronic_dielectric_constant": 3.55, "static_dielectric_constant": 10.2, "mean_born_charges_e": {"Ba": 2.72, "N": -2.38, "O": -2.02, "Si": 3.06, "Y": 3.49}}, "run_times": ["r²SCAN+rVV10 relaxation, perturbation theory with a field and Allen–Feldman sums in our DFT code (101 atoms): 506 s on 16 vCPUs (AMD EPYC)."]}